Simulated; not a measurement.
{"formula": "CsKEu2Sb2", "space_group": "P4mm", "property": "magnetic ordering temperature, exchange couplings and magnons", "method": {"name": "r²SCAN+U (U = 5.4 eV on Eu) linear response, with a classical Monte Carlo", "program": "The DFT code and UppASD 6.0.2", "known_error": "It gave 0.5 to 2.9 times the measured one, and came within a quarter for none."}, "notes": ["These values belong to the calculated collinear order, which may well not be the real one, and another order would have others.", "The spins are turned slightly, with all the electrons free to relax, and the energy is mapped on E = −Σ J e·e over pairs of unit vectors, so a positive J favours parallel spins.", "The model leaves out anisotropy, which can hold a collinear order against a small gain.", "The Curie–Weiss temperature is much rougher than an ordering temperature, and can have the wrong sign where couplings compete.", "A coupling's neighbours are the number of such pairs that an atom of its first site has, on average.", "With the same couplings, quantum spins S would have mean-field and Curie–Weiss temperatures (S + 1)/S times as large as these classical ones.", "The model leaves out the spins' dipolar energy, which matters where they order at a few kelvin.", "With a U the couplings and magnons may still be too strong. Classical spins order too low, which can hide that in the temperature.", "The values leave out spin–orbit coupling.", "The remaining notes are on the crystal's structure and ground state.", "r²SCAN can make the volume of a compound of divalent Eu 5% too small.", "r²SCAN puts europium's filled 4f states too high, so the real gap may be much wider than r²SCAN's.", "With spin–orbit coupling a gap in r²SCAN+rVV10 is usually too narrow, so it needn't be nearer the real one than the gap without.", "r²SCAN+rVV10 can choose the wrong magnetic order, or give one to a crystal that really has none."], "caution": "Some of these results are doubtful; see the notes after them.", "values": {"curie_temperature_K": null, "mean_field_temperature_K": null, "curie_weiss_temperature_K": -12, "model_keeps_the_order": false, "magnon_bandwidth_meV": null, "mean_spins_with_what_they_induce_μB": {"Eu": 7.0}, "chief_couplings": [{"pair": "Eu–Eu", "distance_Å": 3.88, "neighbours": 4, "J_meV": 0.95}, {"pair": "Eu–Eu", "distance_Å": 5.49, "neighbours": 4, "J_meV": -1.7}, {"pair": "Eu–Eu", "distance_Å": 8.6, "neighbours": 2, "J_meV": 0.02}, {"pair": "Eu–Eu", "distance_Å": 10.98, "neighbours": 2, "J_meV": -0.17}, {"pair": "Eu–Eu", "distance_Å": 10.98, "neighbours": 2, "J_meV": -0.08}]}, "structure": {"cell": {"a": 5.492, "c": 8.601}, "sites": [["Cs", "1a", 0, 0, 0], ["K", "1b", 0.5, 0.5, 0.2618], ["Eu", "2c", 0.5, 0, 0.6328], ["Sb", "1a", 0, 0, 0.4321], ["Sb", "1b", 0.5, 0.5, 0.8379]], "relaxed_in": "r²SCAN+rVV10", "starting_structure": "a calculated one from the Open Quantum Materials Database"}, "ground_state": {"method": "r²SCAN+rVV10", "program": "dft", "energy_above_hull_meV_per_atom": 45, "magnetic_order": "ferromagnetic", "kind_of_order_is_decided_in_this_method": false}, "notes_on_the_results": {"notes": ["Europium's couplings are weak, so they can be sensitive to the PAW data, to the U, and to the orbitals on which that acts, which here are orthogonalised pseudo-atomic ones.", "In this calculation it is an insulator.", "All of one atom's couplings add up to: Eu −3.13 meV. The model fades them out between 7 and 14 Å, and each sum is of the faded ones, though the chief couplings are given whole.", "Cooled in UppASD, the model ends in a spiral or canted state, 4.9 meV per spin below this order. In that state the Eu–Eu pairs at 3.88 Å that are parallel in this order have a mean cosine of 0.00, and the Eu–Eu pairs at 5.49 Å that are parallel in this order have a mean cosine of −1.00.", "In a classical Monte Carlo (UppASD) the cooled state orders at 12 K, against 26 K in mean field. Since that state isn't the collinear order that was calculated, neither of its temperatures is given as a value. Couplings from small turns may not hold so far from the calculated order, so they suggest only that turning some spins would lower it. In one direction its order has next to no stiffness, since its layers or chains are hardly coupled or since couplings cancel, and a lone layer or chain of such spins never quite orders. So the Monte Carlo's figure is only an estimate: the temperature at which the order spreads across the finite sample that was simulated, or across one of its layers. Whether and where the real crystal orders would depend on its anisotropy and on quantum fluctuations, which are left out.", "The response is on a k-mesh of 72 points, with a smearing of 0.05 eV.", "The remaining notes are on the crystal's structure and ground state.", "The magnetic order is undecided, since the lowest states are too close to rank with confidence.", "The gap depends on the order: in r²SCAN+rVV10 and on the same k-points, another state, with opposed spins and no net moment, has a gap that is 0.11 eV wider."]}, "run_times": {"this_property": ["r²SCAN+U single point (6 atoms, 64 k-points, spin-polarised, light settings): 16 s on 4 vCPUs (Intel Xeon).", "r²SCAN+U single point with exchange couplings (6 atoms, 72 k-points, spin-polarised): 10 min on 8 vCPUs (Intel Xeon).", "UppASD, classical Heisenberg Monte Carlo temperature scan with the model's ground state (2 spins and 86 couplings per cell, supercells of some thousands of spins): 3.0 min on 2 vCPUs (AMD EPYC).", "Together these used 88 vCPU-minutes."]}}